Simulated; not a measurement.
{"formula": "Cs2Zn2O3", "space_group": "C2/m", "property": "relaxed structure and formation energy", "method": {"name": "r²SCAN", "program": "dft", "known_error": "On oxides and halides in our tests, it missed measured formation enthalpies by 0.07 eV per atom and volumes by 1% on average. Its competing phases and elements may have used any of our builds. Put on one zero, their energies agreed within 0.13 meV per atom in nine of ten, but about one magnetic run in fifty ended in another state."}, "notes": ["A learned potential took the relaxation's first steps, and DFT finished it. No distortion of lower symmetry was looked for, except any that an order of spins or orbitals brings, so the crystal may be unstable against one.", "The hull is built from a list of measured and predicted phases of these elements, in the same method. Most of those were relaxed by a learned potential and then loosely by DFT, which in a few left the potential's cell as it was.", "A label such as O1 counts that element's sites, in the structure's order.", "The formation energy is relative to bcc Cs, hcp Zn and O₂ molecules.", "The gap of an oxide of Zn, Cd, In or tetravalent Sn in r²SCAN is often half the real one."], "structure": {"cell": {"a": 11.292, "b": 3.566, "c": 7.732, "beta": 123.09}, "sites": [["Cs", "4i", 0.4342, 0, 0.6681], ["Zn", "4i", 0.1915, 0, 0.0712], ["O", "2a", 0, 0, 0], ["O", "4i", 0.2099, 0, 0.8183]], "relaxed_in": "r²SCAN", "before_relaxation": {"source": "a calculated one from the Alexandria database", "space_group": "C2/m", "cell": {"a": 11.459, "b": 3.618, "c": 7.913, "beta": 122.34}, "sites": [["Cs", "4i", 0.4386, 0, 0.6762], ["Zn", "4i", 0.1914, 0, 0.0709], ["O", "2a", 0, 0, 0], ["O", "4i", 0.2105, 0, 0.8196]]}}, "values": {"formation_energy_eV_per_atom": -1.474, "energy_above_hull_meV_per_atom": 21, "cohesive_energy_eV_per_atom": 3.31, "band_gap_eV": 2.34, "gap_is_direct": false, "least_direct_gap_eV": 2.35, "density_g_per_cm3": 5.66, "volume_Å3_per_atom": 18.63, "magnetic_order": "none", "dimensions_of_bonding": 3, "is_polar": false, "nearest_neighbours_Å": {"Zn–O": 1.92, "Cs–O": 2.87}, "neighbours": {"Cs": "7 O at 2.87 to 3.65 Å, 5 Zn (2 at 3.38, 2 at 3.52 and 1 at 3.55 Å) and 3 Cs (2 at 3.57 and 1 at 3.63 Å) [1 more O at 3.81 Å]", "Zn": "4 O (1 at 1.92, 2 at 2.03 and 1 at 2.08 Å) [ZnO₄, with angles of 95, 113, 114 and 123°]", "O1": "2 Zn at 1.92 Å (180° apart) and 4 Cs at 2.87 Å", "O2": "3 Zn (2 at 2.03 and 1 at 2.08 Å) and 5 Cs (2 at 3.20, 1 at 3.31 and 2 at 3.65 Å)"}, "shortest_distances_of_other_pairs_Å": {"Zn–Zn": 2.78}, "lowest_mixture_of_other_formulas": [{"formula": "Cs2Zn3O4", "space_group": "Ibam", "share_of_atoms": 0.643, "formation_energy_eV_per_atom": -1.529, "structure_is_from": "OQMD"}, {"formula": "Cs2ZnO2", "space_group": "P2_1/c", "share_of_atoms": 0.357, "formation_energy_eV_per_atom": -1.434, "structure_is_from": "the Materials Project"}], "energy_above_that_mixture_meV_per_atom": 21}, "notes_on_the_results": {"notes": ["Through its 4 O, Zn shares edges with 2 Zn, and corners with 3 Zn (Zn–O–Zn 123 to 180°). That count leaves out Cs.", "Learned potentials relaxed some other structures of this formula and put them higher, and DFT didn't calculate them, so one may still be lower. The nearest are in space groups P4_32_12 and P2_1/c, and are estimated to lie about 40 and 120 meV per atom higher.", "The relaxed crystal is itself among the listed phases, one from Alexandria.", "No moments survive from a start with parallel spins.", "The band gap is indirect, from the zone-boundary point k = (0, 0, 0.5) to Γ. The least direct gap lies at Γ. Here k is in the reciprocal axes of the conventional cell."]}, "run_times": {"relaxation_and_ground_state": ["The learned potential PET-MAD, first guess at the structure, which DFT may not use (7 atoms): 10 s on 4 vCPUs (AMD EPYC).", "r²SCAN single point, 2 runs (7 atoms): 6 s (81 k-points, spin-polarised) and 8 s (300 k-points) on 4 vCPUs (AMD EPYC).", "r²SCAN relaxation (7 atoms, 81 k-points, 5 steps): 9 s on 4 vCPUs (AMD EPYC).", "r²SCAN single point with band energies, 2 runs (7 atoms, 81 k-points): 8 s (bands at 19 k-points) and 10 s (bands at 156 k-points) on 4 vCPUs (Intel Xeon 6975P-C).", "Together these used 3.4 vCPU-minutes."]}}